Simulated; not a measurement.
{"formula": "RuI2Br", "space_group": "Amm2", "property": "relaxed structure and formation energy", "method": {"name": "r²SCAN+rVV10", "program": "dft", "known_error": "On crystals of molecules or chains in our tests, it missed measured formation enthalpies by 0.07 eV per atom and volumes by 3% on average. Its competing phases and elements may have used any of our builds. Put on one zero, their energies agreed within 0.13 meV per atom in nine of ten, but about one magnetic run in fifty ended in another state."}, "notes": ["A learned potential took the relaxation's first steps, and DFT finished it. No distortion of lower symmetry was looked for, except any that an order of spins or orbitals brings, so the crystal may be unstable against one.", "The hull is built from a list of measured and predicted phases of these elements, in the same method. Most of those were relaxed by a learned potential and then loosely by DFT, which in a few left the potential's cell as it was.", "In our tests the cohesive energies of 22 transition metals missed by 0.4 eV per atom on average, and a compound carries its elements' errors in proportion.", "A label such as I1 counts that element's sites, in the structure's order.", "The formation energy is relative to hcp Ru, solid I₂ and solid Br₂.", "Our list of phases has no other structure of this formula, so none was compared."], "caution": "Some of these results are doubtful; see the notes after them.", "structure": {"cell": {"a": 6.085, "b": 11.773, "c": 6.904}, "sites": [["Ru", "4c", 0.278, 0, 0], ["I", "2a", 0, 0, 0.3092], ["I", "2b", 0.5, 0, 0.6707], ["I", "4d", 0, 0.1559, 0.851], ["Br", "4e", 0.5, 0.1548, 0.1514]], "relaxed_in": "r²SCAN+rVV10", "before_relaxation": {"source": "a calculated one from the Open Quantum Materials Database", "space_group": "Amm2", "cell": {"a": 6.131, "b": 12.323, "c": 7.209}, "sites": [["Ru", "4c", 0.2744, 0, 0], ["I", "2a", 0, 0, 0.2975], ["I", "2b", 0.5, 0, 0.685], ["I", "4d", 0, 0.1495, 0.8558], ["Br", "4e", 0.5, 0.1475, 0.1452]]}}, "values": {"formation_energy_eV_per_atom": -0.224, "energy_above_hull_meV_per_atom": 7, "cohesive_energy_eV_per_atom": 2.99, "band_gap_eV": 0.0, "states_at_fermi_level_per_eV_per_atom": 0.14, "unenhanced_sommerfeld_coefficient_mJ_per_K2_per_mol_of_atoms": 0.32, "density_g_per_cm3": 5.84, "volume_Å3_per_atom": 30.91, "magnetic_order": "none", "formation_energy_with_spin_orbit_eV_per_atom": -0.219, "band_gap_with_spin_orbit_eV": 0.0, "states_at_fermi_level_with_spin_orbit_per_eV_per_atom": null, "dimensions_of_bonding": 1, "is_polar": true, "nearest_neighbours_Å": {"Ru–Br": 2.5, "Ru–I": 2.64}, "neighbours": {"Ru": "2 Br at 2.50 Å, 4 I (1 at 2.64, 2 at 2.70 and 1 at 2.72 Å) and 1 Ru at 2.70 Å [RuBr₂I₄ octahedron, angles 85 to 95°]", "I1": "2 Ru at 2.72 Å (77° apart)", "I2": "2 Ru at 2.64 Å (61° apart)", "I3": "2 Ru at 2.70 Å (78° apart)", "Br": "2 Ru at 2.50 Å (65° apart)"}, "lowest_mixture_of_other_formulas": [{"formula": "RuI3", "space_group": "R-3", "share_of_atoms": 0.667, "formation_energy_eV_per_atom": -0.144, "structure_is_from": "Alexandria"}, {"formula": "RuBr3", "space_group": "Pmmn", "share_of_atoms": 0.333, "formation_energy_eV_per_atom": -0.405, "structure_is_from": "the Materials Project"}], "energy_above_that_mixture_meV_per_atom": 7}, "notes_on_the_results": {"notes": ["The values with spin–orbit coupling rest on a further run, with no atom moved. All the others leave it out. The states vary steeply with energy near the Fermi level, so their average can be far from the density at that level itself.", "The states at the Fermi level are averaged over about 0.1 eV. Its bands overlap so little that this average may be what gives it most of them, so they and the Sommerfeld coefficient are only rough.", "Through its 4 I and 2 Br, Ru shares faces with 2 Ru.", "The strongest bonds, judged by their lengths, form chains, and the shortest contact between those is I–I at 3.93 Å.", "No lower state came from starting with parallel or opposed spins. The first, coarse run had moments, which died in the relaxation.", "Any gap is under 0.05 eV, as the valence and conduction bands touch or nearly do. They are at most 0.02 eV apart.", "With spin–orbit coupling any gap is at most 0.05 eV.", "Its bands, in r²SCAN+rVV10, touch or overlap only slightly, and that functional can close a real gap."]}, "run_times": {"relaxation_and_ground_state": ["The learned potential PET-MAD, first guess at the structure, which DFT may not use (8 atoms): 28 s on 4 vCPUs (AMD EPYC).", "r²SCAN+rVV10 single point, 7 runs (8 atoms): from 18 s (90 k-points, light settings) to 36 s (32 k-points, spin-polarised) on 4 vCPUs (Intel Xeon), summing to 3.2 min.", "r²SCAN+rVV10 single point, 5 runs (spin-polarised, light settings): from 6 s (8 atoms, 96 k-points) to 23 s (16 atoms, 64 k-points) on 16 vCPUs, summing to 61 s.", "r²SCAN+rVV10 relaxation, 3 runs (8 atoms): from 14 s (360 k-points, 2 steps) to 49 s (160 k-points, spin-polarised, 8 steps) on 16 vCPUs, summing to 93 s.", "r²SCAN+rVV10 single point with band energies, 2 runs (8 atoms, 192 k-points): 23 s (bands at 506 k-points) and 40 s (bands at 172 k-points) on 16 vCPUs.", "r²SCAN+rVV10 single point with band energies (8 atoms, 192 k-points, bands at 21 k-points): 52 s on 4 vCPUs (Intel Xeon).", "r²SCAN+rVV10 single point with density of states (8 atoms, 105 k-points, 840-point k-mesh for the density of states): 31 s on 16 vCPUs (Intel Xeon).", "r²SCAN+rVV10+SOC single point with density of states (8 atoms, 105 k-points, 840-point k-mesh for the density of states): 4.8 min on 16 vCPUs (Intel Xeon).", "r²SCAN+rVV10+SOC single point with band energies (8 atoms, 105 k-points, bands at 13 k-points): 15 s on 16 vCPUs (Intel Xeon).", "Together these used 2.7 vCPU-hours."]}}